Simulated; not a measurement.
{"formula": "Pd4CuZn5", "space_group": "P4/mmm", "property": "Bader charges", "method": {"name": "r²SCAN, with Bader's analysis of the density", "program": "our DFT code", "known_error": "In our tests on over 100 crystals, our DFT code's and VASP's mean charges of an element differed by 0.01 e in the median, and by about 0.3 e at most, in perchlorates, where our DFT code's match a calculation with all the electrons."}, "notes": ["Sites are numbered by element in the order of the structure's list, and are given only where an element's atoms differ by 0.05 e or more.", "A Bader charge is not an oxidation state: in a salt it's usually smaller, and in an alloy it also counts how the atoms share the space.", "Our own script averages the atoms' charges, and gives any maximum of the density on a bond between two like atoms of a non-metal or metalloid to those atoms.", "Electrons between the atoms, as in an electride, count as an atom's unless the density has a maximum there."], "structure": {"cell": {"a": 2.91, "c": 16.104}, "sites": [["Pd", "2g", 0, 0, 0.1935], ["Pd", "2g", 0, 0, 0.3974], ["Cu", "1a", 0, 0, 0], ["Zn", "1d", 0.5, 0.5, 0.5], ["Zn", "2h", 0.5, 0.5, 0.0913], ["Zn", "2h", 0.5, 0.5, 0.2949]], "relaxed_in": "r²SCAN", "starting_structure": "a calculated one from the Alexandria database"}, "values": {"mean_charges_e": {"Pd": -0.47, "Cu": -0.17, "Zn": 0.41}, "charges_of_unlike_sites_e": {"Zn1": 0.47, "Zn2": 0.33, "Zn3": 0.47}, "mean_basin_volumes_Å3": {"Pd": 16.6, "Cu": 12.8, "Zn": 11.4}}, "ground_state": {"method": "r²SCAN", "program": "our DFT code", "energy_above_hull_meV_per_atom": 10, "magnetic_order": "none"}, "run_times": {"this_property": ["Our DFT code, r²SCAN single point with Bader charges (10 atoms, 676 k-points): 29 s on 4 vCPUs (AMD EPYC)."]}}